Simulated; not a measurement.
{"series": "Ions by the loss of O from Ge(O)X2, in the gas", "what_changes": "the ligand X", "about": "These values are gathered from the members' own records, and the series may have further members that aren't given here. A pair of members is compared in the methods that have both. The methods disagree on it if two put it in opposite orders, each by more than any stated margin, and it's otherwise too close to tell if one is within that margin. Signs are counted likewise. A percentage is null where the mean size is within the margin. Agreement between methods doesn't show that they're right.", "quantities": [{"quantity": "the threshold at 0 K of dissociative attachment, with the electron on what is lost, in eV", "methods_and_checks": ["A threshold is the least energy that an electron has to bring for the parts at rest, with no barrier or resonance calculated, and a negative one means that the step gives out energy. Single points in PySCF, in a triple-zeta basis with diffuse functions (quadruple zeta for CCSD(T)), on ωB97X-D3(BJ) structures, with a shared spin–orbit shift and, unless the value is vertical, zero-point energy. A member may never have been made. Each ion has the lowest form that any start reached. Other isomers weren't searched for, and may lie lower. Thresholds of attachment aren't checked against measurements."], "members": [{"member": "e⁻ + Ge(O)H2 → GeH2 + O⁻ (X = H)", "ωB97M-V": 2.93, "PBE0-D3(BJ)": 3.07, "r²SCAN-D4": 3.21, "B2GP-PLYP-D3(BJ)": 3.24, "CCSD(T)": 3.24}, {"member": "e⁻ + Ge(O)Me2 → GeMe2 + O⁻ (X = Me)", "note": "GeMe2 keeps 1 imaginary mode, of up to 65i cm⁻¹, which pushing the atoms that way didn't remove.", "ωB97M-V": 3.19, "PBE0-D3(BJ)": 3.32, "r²SCAN-D4": 3.44, "B2GP-PLYP-D3(BJ)": 3.46, "CCSD(T)": 3.47}, {"member": "e⁻ + GeOF2 → GeF2 + O⁻ (X = F)", "note": "ωB97M-V is 0.37 eV from CCSD(T) for this value, so the main value is unsure.", "ωB97M-V": 1.26, "PBE0-D3(BJ)": 1.45, "r²SCAN-D4": 1.57, "B2GP-PLYP-D3(BJ)": 1.57, "CCSD(T)": 1.64}, {"member": "e⁻ + GeOCl2 → GeCl2 + O⁻ (X = Cl)", "note": "ωB97M-V is 0.36 eV from CCSD(T) for this value, so the main value is unsure.", "ωB97M-V": 1.68, "PBE0-D3(BJ)": 1.82, "r²SCAN-D4": 1.95, "B2GP-PLYP-D3(BJ)": 1.97, "CCSD(T)": 2.03}, {"member": "e⁻ + GeOBr2 → GeBr2 + O⁻ (X = Br)", "note": "ωB97M-V is 0.35 eV from CCSD(T) for this value, so the main value is unsure.", "ωB97M-V": 1.77, "PBE0-D3(BJ)": 1.89, "r²SCAN-D4": 2.03, "B2GP-PLYP-D3(BJ)": 2.06, "CCSD(T)": 2.12}, {"member": "e⁻ + GeOI2 → GeI2 + O⁻ (X = I)", "ωB97M-V": 1.94, "PBE0-D3(BJ)": 2.04, "r²SCAN-D4": 2.19, "B2GP-PLYP-D3(BJ)": 2.22, "CCSD(T)": 2.28}, {"member": "e⁻ + GeO(OH)2 → Ge(OH)2 + O⁻ (X = OH, hydroxo)", "ωB97M-V": 1.86, "PBE0-D3(BJ)": 2.02, "r²SCAN-D4": 2.11, "B2GP-PLYP-D3(BJ)": 2.13, "CCSD(T)": 2.19}], "agreement": {"margin": 0.05, "all methods": {"on_each_member's_sign": {"agree": 7, "disagree": 0}, "on_each_pair's_order": {"agree": 20, "disagree": 0, "too_close_to_tell": 1}}, "PBE0-D3(BJ) against ωB97M-V": {"on_each_member's_sign": {"agree": 7, "disagree": 0}, "on_each_pair's_order": {"agree": 20, "disagree": 0, "too_close_to_tell": 1}, "mean_difference": 0.14, "mean_absolute_difference_as_percent_of_the_mean_size": 6.7, "mean_absolute_difference_in_changes_between_members_as_percent_of_their_mean_size": 4.3}, "r²SCAN-D4 against ωB97M-V": {"on_each_member's_sign": {"agree": 7, "disagree": 0}, "on_each_pair's_order": {"agree": 21, "disagree": 0}, "mean_difference": 0.267, "mean_absolute_difference_as_percent_of_the_mean_size": 12.8, "mean_absolute_difference_in_changes_between_members_as_percent_of_their_mean_size": 3.1}, "B2GP-PLYP-D3(BJ) against ωB97M-V": {"on_each_member's_sign": {"agree": 7, "disagree": 0}, "on_each_pair's_order": {"agree": 21, "disagree": 0}, "mean_difference": 0.289, "mean_absolute_difference_as_percent_of_the_mean_size": 13.8, "mean_absolute_difference_in_changes_between_members_as_percent_of_their_mean_size": 2.5}, "CCSD(T) against ωB97M-V": {"on_each_member's_sign": {"agree": 7, "disagree": 0}, "on_each_pair's_order": {"agree": 21, "disagree": 0}, "mean_difference": 0.334, "mean_absolute_difference_as_percent_of_the_mean_size": 16.0, "mean_absolute_difference_in_changes_between_members_as_percent_of_their_mean_size": 4.7}}}, {"quantity": "the threshold at 0 K of dissociative ionisation, in eV", "methods_and_checks": ["A threshold is the least energy that an electron has to bring for the parts at rest, with no barrier or resonance calculated, and a negative one means that the step gives out energy. Single points in PySCF, in a triple-zeta basis with diffuse functions (quadruple zeta for CCSD(T)), on ωB97X-D3(BJ) structures, with a shared spin–orbit shift and, unless the value is vertical, zero-point energy. A member may never have been made. Each ion has the lowest form that any start reached. Other isomers weren't searched for, and may lie lower. The check that follows covers only the members that are marked as within it. On 16 measured thresholds of dissociative ionisation (of halomethanes, three hydrides and three carbonyls), ωB97M-V is off by a mean of 0.25 eV (2.1%), which passes the limit of 3% that was set beforehand, as do its trends."], "members": [{"member": "e⁻ + Ge(O)H2 → GeH2⁺ (as loosely held pieces) + O + 2 e⁻ (X = H)", "note": "GeH2⁺ has 2 stretched or broken Ge–H bonds (2.19 Å) and 1 new H–H contact at a bonding distance (0.77 Å). Without the long bonds, its pieces are Ge (Hirshfeld charge +0.82) and H2 (Hirshfeld charge +0.18). So this value isn't comparable with an intact ion's. ωB97M-V is 0.38 eV from CCSD(T) for this value, so the main value is unsure.", "ωB97M-V": 13.14, "PBE0-D3(BJ)": 13.24, "r²SCAN-D4": 13.6, "B2GP-PLYP-D3(BJ)": 13.36, "CCSD(T)": 13.52}, {"member": "e⁻ + Ge(O)Me2 → GeMe2⁺ + O + 2 e⁻ (X = Me)", "ωB97M-V": 12.5, "PBE0-D3(BJ)": 12.42, "r²SCAN-D4": 12.65, "B2GP-PLYP-D3(BJ)": 12.64, "CCSD(T)": 12.82}, {"member": "e⁻ + GeOF2 → GeF2⁺ + O + 2 e⁻ (X = F)", "note": "ωB97M-V is 0.35 eV from CCSD(T) for this value, so the main value is unsure.", "ωB97M-V": 14.27, "PBE0-D3(BJ)": 14.23, "r²SCAN-D4": 14.42, "B2GP-PLYP-D3(BJ)": 14.45, "CCSD(T)": 14.62}, {"member": "e⁻ + GeOCl2 → GeCl2⁺ + O + 2 e⁻ (X = Cl)", "ωB97M-V": 13.28, "PBE0-D3(BJ)": 13.21, "r²SCAN-D4": 13.43, "B2GP-PLYP-D3(BJ)": 13.43, "CCSD(T)": 13.59}, {"member": "e⁻ + GeOBr2 → GeBr2⁺ + O + 2 e⁻ (X = Br)", "ωB97M-V": 12.88, "PBE0-D3(BJ)": 12.79, "r²SCAN-D4": 13.03, "B2GP-PLYP-D3(BJ)": 13.01, "CCSD(T)": 13.17}, {"member": "e⁻ + GeOI2 → GeI2⁺ (rearranged) + O + 2 e⁻ (X = I)", "note": "GeI2⁺ has 1 new I–I contact at a bonding distance (3.13 Å). So this value isn't comparable with an intact ion's.", "ωB97M-V": 12.32, "PBE0-D3(BJ)": 12.22, "r²SCAN-D4": 12.52, "B2GP-PLYP-D3(BJ)": 12.44, "CCSD(T)": 12.6}, {"member": "e⁻ + GeO(OH)2 → Ge(OH)2⁺ + O + 2 e⁻ (X = OH, hydroxo)", "ωB97M-V": 13.04, "PBE0-D3(BJ)": 12.97, "r²SCAN-D4": 13.11, "B2GP-PLYP-D3(BJ)": 13.18, "CCSD(T)": 13.37}], "agreement": {"margin": 0.05, "all methods": {"on_each_member's_sign": {"agree": 7, "disagree": 0}, "on_each_pair's_order": {"agree": 20, "disagree": 1}}, "PBE0-D3(BJ) against ωB97M-V": {"on_each_member's_sign": {"agree": 7, "disagree": 0}, "on_each_pair's_order": {"agree": 20, "disagree": 0, "too_close_to_tell": 1}, "mean_difference": -0.05, "mean_absolute_difference_as_percent_of_the_mean_size": 0.6, "mean_absolute_difference_in_changes_between_members_as_percent_of_their_mean_size": 9.3}, "r²SCAN-D4 against ωB97M-V": {"on_each_member's_sign": {"agree": 7, "disagree": 0}, "on_each_pair's_order": {"agree": 20, "disagree": 1}, "mean_difference": 0.19, "mean_absolute_difference_as_percent_of_the_mean_size": 1.5, "mean_absolute_difference_in_changes_between_members_as_percent_of_their_mean_size": 16.6}, "B2GP-PLYP-D3(BJ) against ωB97M-V": {"on_each_member's_sign": {"agree": 7, "disagree": 0}, "on_each_pair's_order": {"agree": 21, "disagree": 0}, "mean_difference": 0.154, "mean_absolute_difference_as_percent_of_the_mean_size": 1.2, "mean_absolute_difference_in_changes_between_members_as_percent_of_their_mean_size": 5.3}, "CCSD(T) against ωB97M-V": {"on_each_member's_sign": {"agree": 7, "disagree": 0}, "on_each_pair's_order": {"agree": 21, "disagree": 0}, "mean_difference": 0.323, "mean_absolute_difference_as_percent_of_the_mean_size": 2.5, "mean_absolute_difference_in_changes_between_members_as_percent_of_their_mean_size": 5.7}}}, {"quantity": "the threshold at 0 K of dissociative attachment, with the electron on what remains, in eV", "methods_and_checks": ["A threshold is the least energy that an electron has to bring for the parts at rest, with no barrier or resonance calculated, and a negative one means that the step gives out energy. Single points in PySCF, in a triple-zeta basis with diffuse functions (quadruple zeta for CCSD(T)), on ωB97X-D3(BJ) structures, with a shared spin–orbit shift and, unless the value is vertical, zero-point energy. A member may never have been made. Each ion has the lowest form that any start reached. Other isomers weren't searched for, and may lie lower. Thresholds of attachment aren't checked against measurements."], "members": [{"member": "e⁻ + Ge(O)H2 → GeH2⁻ + O (X = H)", "ωB97M-V": 3.39, "PBE0-D3(BJ)": 3.28, "r²SCAN-D4": 3.41, "B2GP-PLYP-D3(BJ)": 3.59, "CCSD(T)": 3.57}, {"member": "e⁻ + Ge(O)Me2 → GeMe2⁻ + O (X = Me)", "ωB97M-V": 4.2, "PBE0-D3(BJ)": 4.11, "r²SCAN-D4": 4.24, "B2GP-PLYP-D3(BJ)": 4.34, "CCSD(T)": 4.32}, {"member": "e⁻ + GeOF2 → GeF2⁻ + O (X = F)", "ωB97M-V": 2.02, "PBE0-D3(BJ)": 1.99, "r²SCAN-D4": 2.19, "B2GP-PLYP-D3(BJ)": 2.22, "CCSD(T)": 2.32}, {"member": "e⁻ + GeOCl2 → GeCl2⁻ + O (X = Cl)", "ωB97M-V": 1.73, "PBE0-D3(BJ)": 1.71, "r²SCAN-D4": 1.92, "B2GP-PLYP-D3(BJ)": 1.92, "CCSD(T)": 1.99}, {"member": "e⁻ + GeOBr2 → GeBr2⁻ + O (X = Br)", "ωB97M-V": 1.62, "PBE0-D3(BJ)": 1.61, "r²SCAN-D4": 1.83, "B2GP-PLYP-D3(BJ)": 1.84, "CCSD(T)": 1.87}, {"member": "e⁻ + GeOI2 → GeI2⁻ + O (X = I)", "ωB97M-V": 1.51, "PBE0-D3(BJ)": 1.51, "r²SCAN-D4": 1.74, "B2GP-PLYP-D3(BJ)": 1.77, "CCSD(T)": 1.78}, {"member": "e⁻ + GeO(OH)2 → Ge(OH)2⁻ + O (X = OH, hydroxo)", "ωB97M-V": 3.29, "PBE0-D3(BJ)": 3.25, "r²SCAN-D4": 3.42, "B2GP-PLYP-D3(BJ)": 3.46, "CCSD(T)": 3.53}], "agreement": {"margin": 0.05, "all methods": {"on_each_member's_sign": {"agree": 7, "disagree": 0}, "on_each_pair's_order": {"agree": 20, "disagree": 0, "too_close_to_tell": 1}}, "PBE0-D3(BJ) against ωB97M-V": {"on_each_member's_sign": {"agree": 7, "disagree": 0}, "on_each_pair's_order": {"agree": 20, "disagree": 0, "too_close_to_tell": 1}, "mean_difference": -0.0429, "mean_absolute_difference_as_percent_of_the_mean_size": 1.7, "mean_absolute_difference_in_changes_between_members_as_percent_of_their_mean_size": 3.9}, "r²SCAN-D4 against ωB97M-V": {"on_each_member's_sign": {"agree": 7, "disagree": 0}, "on_each_pair's_order": {"agree": 20, "disagree": 0, "too_close_to_tell": 1}, "mean_difference": 0.141, "mean_absolute_difference_as_percent_of_the_mean_size": 5.6, "mean_absolute_difference_in_changes_between_members_as_percent_of_their_mean_size": 7.8}, "B2GP-PLYP-D3(BJ) against ωB97M-V": {"on_each_member's_sign": {"agree": 7, "disagree": 0}, "on_each_pair's_order": {"agree": 21, "disagree": 0}, "mean_difference": 0.197, "mean_absolute_difference_as_percent_of_the_mean_size": 7.8, "mean_absolute_difference_in_changes_between_members_as_percent_of_their_mean_size": 3.6}, "CCSD(T) against ωB97M-V": {"on_each_member's_sign": {"agree": 7, "disagree": 0}, "on_each_pair's_order": {"agree": 20, "disagree": 0, "too_close_to_tell": 1}, "mean_difference": 0.231, "mean_absolute_difference_as_percent_of_the_mean_size": 9.1, "mean_absolute_difference_in_changes_between_members_as_percent_of_their_mean_size": 5.6}}}]}